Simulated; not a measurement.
{"formula": "YPd9Sn2", "space_group": "P4/mmm", "property": "optical response and colour of a metal", "method": {"name": "r²SCAN", "program": "dft", "known_error": "In our tests on 21 metals, its reflectance near 633 nm missed the measured one by 4 percentage points in the median, but by 19 to 28 in copper, TiN and AuAl₂, and in an earlier test by 38 in VN."}, "notes": ["The spectrum is that of independent particles, without local fields or spin–orbit coupling. The free electrons' damping isn't calculated, but taken as 0.1 eV. The transitions between bands are smeared by 0.1 eV, and their lifetimes, which would smooth peaks and dips, are left out.", "A reflectance is a flat surface's at normal incidence, and the colour is that of its mirror reflection in daylight. They and ε are means over polarisations. The film is free-standing and has that mean ε, and the sunlight is AM1.5G. The sphere is far smaller than the wavelength, and a value for a range is a mean over photon energy.", "The lowest plasmon is taken as the first energy at which ε₁ rises through zero with an ε₂ under 2, or under 5 if that zero is sharp."], "values": {"unscreened_plasma_energy_of_free_electrons_eV": 2.92, "least_unscreened_plasma_energy_over_polarisations_eV": 2.55, "polarisation_of_plasmon_and_onset": "across c", "lowest_plasmon_eV": null, "interband_onset_eV": null, "reflectance_percent": {"450 nm": 57, "550 nm": 60, "633 nm": 61, "650 nm": 62}, "permittivity_at_633_nm": {"ε1": -3.7, "ε2": 27}, "interband_ε2": {"0.5 eV": 36, "0.75 eV": 42, "1 eV": 40, "1.25 eV": 41, "1.5 eV": 39, "2 eV": 26, "3 eV": 13, "5 eV": 7.6}, "plasmonic_quality_−ε1/ε2_at_633_nm": 0.14, "colour_CIELAB": {"L*": 82, "a*": -2, "b*": 2, "C*": 3}, "sunlight_absorbed_by_an_opaque_piece_percent": 40, "daylight_through_a_10_nm_film_percent": 17, "width_of_hyperbolic_range_eV": 0.0, "absorption_of_a_small_sphere_in_water_um2_per_um3": {"400 to 700 nm": 14, "700 to 1350 nm": 3.5}, "mean_interband_ε2_from_800_to_2500_nm": 41}, "structure": {"cell": {"a": 4.047, "c": 12.024}, "sites": [["Y", "1a", 0, 0, 0], ["Pd", "1c", 0.5, 0.5, 0], ["Pd", "2e", 0, 0.5, 0.5], ["Pd", "2h", 0.5, 0.5, 0.337], ["Pd", "4i", 0, 0.5, 0.174], ["Sn", "2g", 0, 0, 0.3359]], "relaxed_in": "r²SCAN", "starting_structure": "a calculated one from the Alexandria database"}, "ground_state": {"method": "r²SCAN", "program": "dft", "energy_above_hull_meV_per_atom": 3, "magnetic_order": "none"}, "notes_on_the_results": {"notes": ["The free electrons' plasma energy is 2.92 eV (3.1 across c and 2.6 along c). The plasmon is given for light polarised across c, where the crystal conducts best. That polarisation's ε₁ first rises through zero at 0.40 eV, but with an ε₂ of 45 that is too damped to count as a plasmon. That polarisation has no plasmon up to 24 eV.", "Up to 8 eV, the mean ε₂ of the transitions between bands has a local peak of 44 at 1.2 eV. For light polarised across c, the ε₂ of the transitions between bands is already over 1 at 0.3 eV, the lowest energy that is looked at, so no onset is given.", "At 633 nm, depending on the polarisation, it reflects 60% across c and 62% along c, a contrast of 2 points.", "The absorption of a small sphere of it in water has no strong, clear peak between 0.5 and 5 eV, but rises to 67 μm² per μm³ by 5 eV. The sphere's plasmon needs ε₁ near −3.5 and a small ε₂.", "From 1.22 eV to 1.83 eV, ε₁ is negative for one polarisation and positive for another, and that is the widest of several such stretches. But to count as hyperbolic it has to be larger in size than ε₂ in both, and no such range is 0.05 eV wide. Within that stretch it comes nearest at 1.40 eV, where ε is 16 + 45i across c and −8.3 + 36i along c."]}, "run_times": {"this_property": ["r²SCAN single point with independent-particle optics (12 atoms, 324 k-points, 162-point k-mesh for the optics, 211 bands, k·p interpolation between the k-points): 3.3 min on 4 vCPUs (AMD EPYC)."]}}